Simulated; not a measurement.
{"formula": "Ca2MnIrO6", "space_group": "P2_1/c", "property": "band gap", "method": {"name": "HSE06, without phonons or spin–orbit coupling", "program": "dft", "known_error": "In our tests on 44 magnetic insulators of 3d metals, HSE06 missed the measured gap, mostly an edge of absorption, by 0.7 eV on average, and was usually too wide."}, "notes": ["The least direct gap is taken within one spin.", "HSE06's band edges were sought on its k-mesh, at points where the ground state's bands lie at or near their edges, and where its own levels pointed to a narrower gap. So a place that symmetry doesn't fix is usually taken from those bands, and is only rough.", "HSE06 with spin–orbit coupling isn't set up here for magnets.", "Spin–orbit coupling, which is left out, may change this gap.", "An atomic sphere holds only a third to three quarters of a 4d or 5d ion's spin.", "Coordinates of k are in the reciprocal axes of the conventional cell.", "The remaining notes are on the crystal's structure and ground state.", "The magnetic orders were compared without spin–orbit coupling, which is strong on Ir, and can change which is lowest.", "r²SCAN+U can choose the wrong magnetic order, or give one to a crystal that really has none."], "caution": "Some of these results are doubtful; see the notes after them.", "values": {"band_gap_eV": 1.06, "gap_type": "indirect, but nearly direct", "valence_top_at": "near k = (0.29, 0.22, −0.78)", "conduction_bottom_at": "zone-boundary point k = (0.5, 0, 0)", "least_direct_gap_eV": 1.08, "least_direct_gap_at": "zone-boundary point k = (0.5, 0, 0)", "band_gap_with_spin_orbit_eV": null, "sizes_of_the_largest_moments_within_atomic_spheres_μB": {"Mn": 3.32, "Ir": 0.82, "O": 0.17}}, "structure": {"cell": {"a": 5.368, "b": 5.608, "c": 9.175, "beta": 124.96}, "sites": [["Ca", "4e", 0.2643, 0.0597, 0.752], ["Mn", "2a", 0, 0, 0], ["Ir", "2d", 0.5, 0, 0.5], ["O", "4e", 0.1517, 0.0331, 0.2469], ["O", "4e", 0.2578, 0.6915, 0.0484], ["O", "4e", 0.3505, 0.2027, 0.0489]], "relaxed_in": "r²SCAN+U (U = 1.7 eV on Mn)", "starting_structure": "a calculated one from the Materials Project"}, "ground_state": {"method": "r²SCAN+U", "program": "dft", "energy_above_hull_meV_per_atom": 29, "band_gap_eV": 0.0, "band_gap_with_spin_orbit_eV": 0.0, "magnetic_order": "ferrimagnetic", "kind_of_order_is_decided_in_this_method": false}, "notes_on_the_results": {"notes": ["Both edges belong to the majority spin.", "HSE06 can hold up moments and open a false gap in a compound of a 4d or 5d metal that is really a metal, as many ruthenates and molybdates are.", "The structure was relaxed as a metal's, since r²SCAN+U leaves it no gap.", "The remaining notes are on the crystal's structure and ground state.", "The crystal comes out as a metal with its U, which suits insulators: a U favours moments, and an order of charges or orbitals that would open a gap can be missed.", "Spin–orbit coupling takes the ground state's density of states at the Fermi level from 0.07 to 0.11 per eV per atom."]}, "run_times": {"this_property": ["HSE06 single point with band energies, 4 runs (20 atoms, 64 k-points, spin-polarised): from 1.8 min (bands at 10 k-points) to 2.8 min (bands at 5 k-points) on 16 vCPUs (Intel Xeon), summing to 9.2 min."]}}